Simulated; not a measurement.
{"formula": "Zr2PdPt", "space_group": "Pmn2_1", "property": "optical response and colour of a metal", "method": {"name": "r²SCAN", "program": "dft", "known_error": "In our tests on 21 metals, its reflectance near 633 nm missed the measured one by 4 percentage points in the median, but by 19 to 28 in copper, TiN and AuAl₂, and in an earlier test by 38 in VN."}, "notes": ["The spectrum is that of independent particles, without local fields or spin–orbit coupling. The free electrons' damping isn't calculated, but taken as 0.1 eV. The transitions between bands are smeared by 0.1 eV, and their lifetimes, which would smooth peaks and dips, are left out.", "A reflectance is a flat surface's at normal incidence, and the colour is that of its mirror reflection in daylight. They and ε are means over polarisations. The film is free-standing and has that mean ε, and the sunlight is AM1.5G. The sphere is far smaller than the wavelength, and a value for a range is a mean over photon energy. The dip is the lowest clear local minimum from 390 to 750 nm, and its place is only rough.", "The lowest plasmon is taken as the first energy at which ε₁ rises through zero with an ε₂ under 2, or under 5 if that zero is sharp. The strongest peak of energy loss can lie far higher. Over 8 eV ε₁ often grazes zero, so the plasmon can be many eV wide, and another zero could have counted. Its energy hasn't been tested against measurement."], "structure": {"cell": {"a": 4.389, "b": 6.398, "c": 5.428}, "sites": [["Zr", "2a", 0, 0.069, 0], ["Zr", "2a", 0, 0.574, 0.2116], ["Pd", "2a", 0, 0.701, 0.6966], ["Pt", "2a", 0, 0.2076, 0.5134]], "relaxed_in": "r²SCAN", "starting_structure": "a guess, made by putting other elements into another crystal's structure, and relaxing or resizing it with learned potentials"}, "values": {"unscreened_plasma_energy_of_free_electrons_eV": 3.03, "least_unscreened_plasma_energy_over_polarisations_eV": 2.77, "polarisation_of_plasmon_and_onset": "along c", "lowest_plasmon_eV": 14.35, "interband_onset_eV": null, "reflectance_percent": {"450 nm": 43, "550 nm": 50, "633 nm": 54, "650 nm": 54}, "permittivity_at_633_nm": {"ε1": 0.09, "ε2": 21}, "dip_in_reflectance": {"wavelength_nm": 410, "reflectance_percent": 38}, "interband_ε2": {"0.5 eV": 62, "0.75 eV": 42, "1 eV": 31, "1.25 eV": 29, "1.5 eV": 25, "2 eV": 20, "3 eV": 11, "5 eV": 10}, "colour_CIELAB": {"L*": 76, "a*": 1, "b*": 7, "C*": 7}, "sunlight_absorbed_by_an_opaque_piece_percent": 45, "daylight_through_a_10_nm_film_percent": 27, "width_of_hyperbolic_range_eV": 0.0, "absorption_of_a_small_sphere_in_water_um2_per_um3": {"400 to 700 nm": 16, "700 to 1350 nm": 5.2}, "mean_interband_ε2_from_800_to_2500_nm": 35}, "ground_state": {"method": "r²SCAN", "program": "dft", "energy_above_hull_meV_per_atom": 8, "magnetic_order": "none"}, "notes_on_the_results": {"notes": ["The free electrons' plasma energy is 3.03 eV (2.8 along a, 3.0 along b and 3.3 along c). The plasmon is given for light polarised along c, where the crystal conducts best. That polarisation's ε₁ first rises through zero at 1.80 eV, but with an ε₂ of 19 that is too damped to count as a plasmon. The lowest zero that is sharp, or has little loss, is the plasmon at 14.35 eV.", "Up to 8 eV, the mean ε₂ of the transitions between bands has a local peak of 15 at 3.5 eV. For light polarised along c, the ε₂ of the transitions between bands is already over 1 at 0.3 eV, the lowest energy that is looked at, so no onset is given. A clear window, in which it stays under 1 just above the plasmon, is looked for only where the plasmon lies under 5 eV.", "At 633 nm, by axis, ε is 1.1 + 17i along a, −1.4 + 27i along b and 0.57 + 19i along c. Depending on the polarisation, it reflects 50% along a, 59% along b and 52% along c, a contrast of 10 points by the unrounded values.", "Between 0.5 and 5 eV, a small sphere of it in water absorbs with its most prominent peak at 2.79 eV, where its cross-section for each volume is 23 μm² per μm³ and ε is −0.84 + 9.7i for the polarisation that absorbs most. By 5 eV that cross-section has risen further, to 48. The sphere's plasmon needs ε₁ near −3.5 and a small ε₂.", "From 0.78 eV to 1.79 eV, ε₁ is negative for one polarisation and positive for another, and that is the widest of several such stretches. But to count as hyperbolic it has to be larger in size than ε₂ in both, and no such range is 0.05 eV wide. Within that stretch it comes nearest at 0.99 eV, where ε is 2.8 + 30i along a, 0.70 + 34i along b and −3.3 + 32i along c.", "The remaining notes are on the crystal's structure and ground state.", "The crystal lies 8 meV per atom above another structure of this formula, one from OQMD in space group Amm2."]}, "run_times": {"this_property": ["r²SCAN single point with independent-particle optics (8 atoms, 420 k-points, 210-point k-mesh for the optics, 147 bands, k·p interpolation between the k-points): 2.7 min on 4 vCPUs (AMD EPYC)."]}}